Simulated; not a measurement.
{"property": "capture of carriers at a defect's level", "host": "diamond", "formula": "C", "space_group": "Fd-3m", "defect": "Mg on a site of C next to S on a site of C", "symbol": "Mg_C–S_C", "level": "(+2/+1)", "series": ["Capture at the levels of Mg_C–S_C in diamond", "Capture at the (+2/+1) level of Mg_C in diamond, alone and with a neighbouring defect", "Capture at the (+2/+1) level of S_C in diamond, alone and with a neighbouring defect"], "method": "Every value is calculated by DFT, and not measured, in our plane-wave PAW DFT code. Each is under its method's name: the screened hybrid HSE06; DD-r²SCAN, which is r²SCAN with a share of 1/ε∞ = 0.173 of unscreened exact exchange; the middle-range hybrid HISS; or plain r²SCAN, whose gap is too narrow. The cell has 216 sites, on r²SCAN's lattice, with a shifted 2×2×2 k-mesh and smooth cutoffs centred on 390 eV (HSE06, DD-r²SCAN, HISS and r²SCAN). Each charge's start came from a search of many sites, shapes and spins in r²SCAN and HSE06, on an earlier build. HSE06 relaxed those starts. To find two states that a downhill path joins, one charge's structure is then given the other charge and relaxed. Each method relaxed both states at those spins, and followed each along the line through the minima, with closed shells kept unpolarised. Lower electronic states were searched for at both minima's structures, and not at the other points. The points take a looser SCF tolerance than the default, which moved a test's energy by under 0.2 meV. Where the carrier leaves its orbital on the defect, the difference of the two curves is extended as a straight line. Levels have Kumagai and Oba's correction (Phys. Rev. B 89, 195205), and count from that method's own band edges. Cross-sections follow Alkauskas, Yan and Van de Walle (Phys. Rev. B 90, 075202), on each method's anharmonic curves. All take HSE06's electron–phonon coupling with the bands within 26 meV of the edge, uncorrected for the cell's charge, and a point charge's Sommerfeld factor at HSE06's harmonic mean mass. That analysis is by our own code. There is no spin–orbit coupling, dispersion term, vibrational entropy or narrowing of the gap by vibrations.", "lab_check": {"result": "This kind missed most of the marks that were set before it was compared with measurements. Only its levels passed. The figures are HSE06's, mostly for Si, Ge and GaN, and no gate oxide or silicon nitride was checked.", "levels": "Passed in HSE06 and DD-r²SCAN, and missed in the other two. 55 of 57 were found, and missed by 0.13 eV on average (10% of the gap), and by up to 0.67. DD-r²SCAN's missed by 0.13, HISS's by 0.18 and r²SCAN's by 0.28. Differences within a host missed by 0.14 eV, which is 90% of their mean size, though those over 0.2 eV had the right sign in 93% of pairs. The only three in oxides (Ga₂O₃ and ZnO) were all about 0.4 eV too shallow (34 to 71% of their depth). HSE06's gaps of GaN and AlN are 8% too narrow, and the other hybrids' 5 to 16% too wide. Oxides' gaps may be further off.", "relaxation_energies": "Missed. 20 were too large by 0.17 eV on average (53% of the measured mean), as an offset and not a factor, and the other hybrids' were larger still. In GaN about 0.07 eV of that comes from how the measured ones are defined. Changes within a host were good to 28%, and those over 0.1 eV had the right sign in 96% of pairs. Ten phonon energies were 37% too low, largely as they leave out the ions beyond the cell.", "light": "Missed. All 16 energies were too low, by 0.45 eV on average (17%; DD-r²SCAN's missed by 12% and HISS's by 11%) and by up to 1.3 in ZnO, though changes over 0.2 eV within a host all had the right sign. Ten widths in GaN were within 11% on average, but their order was unreliable.", "cross_sections": "Missed badly. 30 of 44 got a value. The 16 that release under three times their relaxation energy were off by a median factor of 10, and by up to 10⁵. The other 14 were off by a median factor of about 6,000, and by up to 10¹⁰ or more, nearly all too low, as were all 7 at attractive centres.", "barriers": "Missed. The cross-sections' own had a value for only 11, which missed by 0.02 eV on average, or as much as their size. Of the 16 classical barriers on the curves, 8 were under 0.1 eV, and the rest were 0.12 to 2.3 eV. So a high barrier or a small cross-section here doesn't show that the real capture is slow."}, "known_error": "A random sample, of 69 levels of 25 defects, was repeated in HSE06 in a cell about twice as large, at one k-point. In gaps over 2 eV the levels moved by 0.3% of the gap on average, the relaxation energies by 1.5% of their mean and the barriers by 5% of theirs. In narrower gaps those were 1.3%, 7% and 27%, the last mostly in a few cases. Cross-sections typically moved under twofold, but at worst by over 10⁵ (in Ge). By the later, fuller set of those repeats, about one in nine distances between the minima, and one in seven Huang–Rhys factors, moved by 10% or more. Searching 26 crossings in all coordinates changed their barriers by about 20% of their mean, and lowered 5 by over 0.1 eV. In a small cell, VASP's HSE06 repeated 172 sums of the two relaxation energies to 0.3% of their mean in the wider gaps, and to 0.5% in the narrower. In one more it ended in another electronic state, and was 55% higher. A barrier that rests on an extended curve is rough. Searching 61 defects again, with three times the random moves, found a lower state at 7 of their 183 stable charges (4%).", "definitions": "Q is the mass-weighted distance along the straight line from the higher charge's minimum (x = 0) to the lower's (x = 1). A charge's relaxation energy is its energy at the other's structure above its own minimum. Its phonon energy is from the cell's curvature along Q about that minimum, and its Huang–Rhys factor counts the phonons in its relaxation. A barrier on the curves is the least classical energy at which the two states meet, with the carrier at its band's edge. Tunnelling or a crossing off the line can make a real activation energy far lower, and a repulsive centre's field adds to it. Marcus's is (released − λ)²/4λ, for the mean relaxation energy λ, where the two are within twofold. A capture is inverted if it releases more than the final charge's relaxation energy. Light's energies are vertical ones, between the level and that band's edge. They're given where they lie in the gap and both charges keep the carrier on the defect, and don't show that it glows. A width is at half height, for a Gaussian. It takes one vibration along the line for all those in the cell, and so is narrower than they would give wherever soft and stiff ones both take part. A cross-section is for direct capture by many phonons alone, into one final structure, and is the coefficient over √(3kT/m), with the density-of-states mass. It leaves out capture through excited or hydrogen-like states, other vibrations, Auger capture and light, so a real one can be far larger. The carrier is taken to be in its band, though many oxides trap holes by themselves. A host's atom between the sites, with an empty site beside it, has sometimes just swung aside by about 1 Å, with its bonds whole. A small v is a vacancy.", "notes_with_values_in_HSE06_unless_they_name_another_method": ["Some of these results are doubtful; see the notes after them."], "band_gap_eV": {"HSE06": 5.29, "DD-r²SCAN": 5.59, "HISS": 6.02, "r²SCAN": 4.36}, "level_above_valence_band_eV": {"HSE06": 0.26, "DD-r²SCAN": 0.44, "HISS": 0.6, "r²SCAN": -0.22}, "distance_between_the_minima_u½Å": {"HSE06": 0.67, "DD-r²SCAN": 0.67, "HISS": 0.65, "r²SCAN": 1.22}, "longest_move_of_an_atom_Å": {"HSE06": 0.12, "DD-r²SCAN": 0.12, "HISS": 0.12, "r²SCAN": 0.14}, "states": [{"charge": 2, "net_spin_μB": 0, "structure_in_HSE06": "One S lies on a 4-fold site of C, with 3 C at 1.71 to 1.73 Å and 1 Mg at 2.21 Å. One Mg lies 0.78 Å from a 4-fold site of C, with 9 C at 1.81 to 2.34 Å and 1 S at 2.21 Å. Those two atoms are 2.21 Å apart.", "relaxation_energy_eV": {"HSE06": 0.29, "DD-r²SCAN": 0.3, "HISS": 0.32, "r²SCAN": 0.2}, "phonon_energy_meV": {"HSE06": 73, "DD-r²SCAN": 74, "HISS": 78, "r²SCAN": 51}, "Huang_Rhys_factor": {"HSE06": 4.0, "DD-r²SCAN": 4.1, "HISS": 4.1, "r²SCAN": 4.0}}, {"charge": 1, "net_spin_μB": 1, "structure_in_HSE06": "One S lies on a 4-fold site of C, with 3 C at 1.72 to 1.74 Å and 1 Mg at 2.18 Å. One Mg lies 0.79 Å from a 4-fold site of C, with 9 C at 1.80 to 2.34 Å and 1 S at 2.18 Å. Those two atoms are 2.18 Å apart.", "relaxation_energy_eV": {"HSE06": 0.29, "DD-r²SCAN": 0.31, "HISS": 0.32, "r²SCAN": 0.29}, "phonon_energy_meV": {"HSE06": 77, "DD-r²SCAN": 79, "HISS": 82, "r²SCAN": 52}, "Huang_Rhys_factor": {"HSE06": 3.8, "DD-r²SCAN": 4.0, "HISS": 3.9, "r²SCAN": 5.5}}], "electron_capture": {"reaction": "Mg_C–S_C(+2) + e⁻ → Mg_C–S_C(+1)", "centre": "attractive", "energy_released_eV": {"HSE06": 5.03, "DD-r²SCAN": 5.15, "HISS": 5.42, "r²SCAN": 4.58}, "barrier_rests_on_an_extended_curve_in": "HSE06, DD-r²SCAN and HISS", "barrier_on_the_curves_eV": {"HSE06": "over 2.5", "DD-r²SCAN": "over 2.5", "HISS": "over 2.5", "r²SCAN": "over 2.5"}, "Marcus's_barrier_eV": {"HSE06": "over 2.5", "DD-r²SCAN": "over 2.5", "HISS": "over 2.5", "r²SCAN": "over 2.5"}, "emitted_light_eV": {"HSE06": 4.74, "DD-r²SCAN": 4.84, "HISS": 5.1, "r²SCAN": 4.29}, "its_width_at_0_K_eV": {"HSE06": 0.31, "DD-r²SCAN": 0.35, "HISS": 0.37, "r²SCAN": 0.16}, "absorbed_light_that_frees_the_carrier_eV": {"DD-r²SCAN": 5.45, "HISS": 5.74}, "doubts_on_the_cross_section": "In HSE06 the capture releases over three times its relaxation energy, where one vibration gives far too little, and other routes usually take over. An attractive centre often captures much faster through its hydrogen-like states.", "direct_multiphonon_cross_section_at_300_K_cm²": {"HSE06": "under 1e-24", "DD-r²SCAN": "under 1e-24", "HISS": "under 1e-24", "r²SCAN": "under 1e-24"}, "in_HSE06": {"coupling_eV_per_u½Å": 0.1, "coupling_taken_at": "Mg_C–S_C(+2)", "Sommerfeld_factor_at_300_K": 34.0}}, "hole_capture": {"reaction": "Mg_C–S_C(+1) + h⁺ → Mg_C–S_C(+2)", "centre": "repulsive", "energy_released_eV": {"HSE06": 0.26, "DD-r²SCAN": 0.44, "HISS": 0.6, "r²SCAN": -0.22}, "barrier_rests_on_an_extended_curve_in": "DD-r²SCAN and HISS", "barrier_on_the_curves_eV": {"HSE06": 0.0, "DD-r²SCAN": 0.02, "HISS": 0.07}, "Marcus's_barrier_eV": {"HSE06": 0.0, "DD-r²SCAN": 0.01, "HISS": 0.06, "r²SCAN": 0.22}, "emitted_light_eV": {"DD-r²SCAN": 0.13, "HISS": 0.28}, "absorbed_light_that_frees_the_carrier_eV": {"HSE06": 0.56, "DD-r²SCAN": 0.75, "HISS": 0.92, "r²SCAN": 0.06}, "direct_multiphonon_cross_section_at_300_K_cm²": {"HSE06": 9.4e-18, "DD-r²SCAN": 9e-18, "HISS": 4.2e-18}, "its_range_among_the_hybrids_in_decades": 0.3, "in_HSE06": {"coupling_eV_per_u½Å": 0.11, "coupling_taken_at": "Mg_C–S_C(+2)", "Sommerfeld_factor_at_300_K": 0.00097, "coefficient_at_300_K_cm³_per_s": 1.4e-10, "cross_section_cm²": {"150 K": 1.2e-18, "450 K": 2.2e-17}, "its_activation_energy_near_300_K_eV": 0.06}}, "agreement_between_methods": {"the_level_lies": {"in the gap's lower half": "HSE06, DD-r²SCAN and HISS", "outside the gap": "r²SCAN"}, "the_lower_barrier_on_the_curves_is": {"the hole's": "HSE06, DD-r²SCAN, HISS and r²SCAN"}, "the_electron's_capture_is": {"inverted": "HSE06, DD-r²SCAN, HISS and r²SCAN"}, "the_hole's_capture_is": {"not inverted": "HSE06 and r²SCAN", "inverted": "DD-r²SCAN and HISS"}, "range_of_λ_among_the_hybrids_as_percent_of_its_mean": 10}, "atoms_in_HSE06": {"orbital_that_takes_the_carrier": "By Löwdin's projections at x = 0.5 and one k-point, which can make like atoms differ, it has 56% on C6 (mostly p), and 8% on the half of the atoms that is furthest from the defect.", "bonds_and_near_distances_that_change_most_Å_from_+2_to_+1": ["C10–Mg1 2.345 → 2.295", "C6–Mg1 1.841 → 1.803", "C9–Mg1 2.058 → 2.024", "C11–C13 1.546 → 1.513", "C12–C14 1.547 → 1.516", "S1–Mg1 2.206 → 2.178"], "columns": "atom | place at x = 0, in Å from the defect's middle | move to x = 1, in Å | moments at x = 0 and 1, in μB", "nearest_atoms": ["S1 | -0.65 0.63 -0.63 | 0.02 -0.05 0.01 | 0.00 0.04", "Mg1 | 0.65 -0.63 0.63 | -0.02 -0.06 -0.01 | 0.00 0.06", "C1 | 0.23 1.67 -1.67 | 0.00 -0.02 0.02 | 0.00 0.00", "C2 | -1.70 -0.30 -1.64 | -0.01 0.02 -0.01 | -0.01 0.00", "C3 | -1.70 1.64 0.30 | 0.02 -0.02 0.00 | 0.01 0.01", "C4 | -0.96 -1.22 1.22 | -0.02 -0.01 0.01 | 0.00 0.00", "C5 | 1.25 -1.31 -0.97 | 0.01 0.00 -0.01 | 0.43 0.45", "C6 | 1.25 0.97 1.31 | -0.07 -0.05 -0.08 | -0.43 0.00", "C7 | 1.99 -2.05 0.16 | 0.01 0.00 0.00 | 0.04 0.04", "C8 | 1.99 -0.16 2.05 | -0.01 0.02 -0.01 | -0.04 0.00", "C9 | 0.08 -2.03 2.03 | -0.01 0.00 0.01 | 0.00 0.00", "C10 | 1.03 -2.90 1.09 | 0.00 0.00 0.00 | 0.01 0.01", "C11 | 1.97 1.63 0.21 | 0.01 0.02 0.02 | -0.04 0.00", "C12 | 0.15 1.62 2.03 | 0.02 0.01 0.01 | -0.04 0.00", "C13 | 2.87 2.51 1.11 | 0.00 0.00 -0.01 | -0.05 0.00", "C14 | 1.05 2.51 2.92 | -0.01 0.00 0.00 | -0.05 0.00"]}, "curves_in_HSE06": {"columns": "x | Q in u½Å | the cell's energy in eV above its own minimum, of Mg_C–S_C(+2) | of Mg_C–S_C(+1). Brackets mark a point that the curve leaves out, as one charge's electrons are changing their state there or before it, and a dash one that wasn't obtained.", "points": ["-3.18 | -2.14 | 2.600 | (2.991)", "-2.30 | -1.55 | 1.391 | (1.742)", "-1.47 | -0.99 | 0.588 | (0.912)", "-0.69 | -0.47 | 0.135 | (0.441)", "0.00 | 0.00 | 0.000 | 0.292", "0.25 | 0.17 | 0.018 | 0.170", "0.50 | 0.34 | 0.073 | 0.077", "0.75 | 0.51 | 0.165 | 0.020", "1.00 | 0.67 | 0.292 | 0.000", "1.67 | 1.13 | (0.401) | 0.149", "2.33 | 1.57 | – | 0.611", "3.00 | 2.02 | – | 1.408", "3.69 | 2.49 | – | 2.604"]}, "host_crystal": {"primitive_cell_Å": ["0.0000 1.7799 -1.7799", "-1.7799 -1.7799 0.0000", "0.0000 1.7799 1.7799"], "supercell_matrix": [[-3, 0, 3], [-3, 0, -3], [-3, -6, -3]], "nearest_image_Å": 10.7, "means_over_directions_in_r²SCAN": {"optical_permittivity": 5.78, "static_permittivity": 5.78}, "masses_of_one_band_and_valley_in_HSE06": {"electron": {"density_of_states": 0.48, "harmonic_mean": 0.37}, "hole": {"density_of_states": 0.61, "harmonic_mean": 0.33}}}, "notes_on_the_results": {"notes_with_values_in_HSE06_unless_they_name_another_method": ["In the search for starts Mg_C–S_C(+2) had another spin within 0.1 eV, so its spin is undecided.", "In r²SCAN the search's lowest Mg_C–S_C(+2) had a net spin of 2 μB, but that method's values here are at HSE06's spin.", "Mg_C–S_C(+2) has opposed moments, and may be a broken-symmetry stand-in for its true spin state.", "When the lowest Mg_C–S_C(+1) was given a hole, it relaxed to a state 0.40 eV above the lowest Mg_C–S_C(+2).", "In HSE06, DD-r²SCAN and HISS Mg_C–S_C(+1) changes its electronic state on the way to the conduction band, probably as its remaining hole hops to the carrier's atom. Its curve is extended from before that change.", "In r²SCAN the level lies outside the gap, so one of the two charges would give up its carrier to a band.", "In r²SCAN the carrier changes its orbital on the defect between the minima. The curves keep to one orbital, so barriers beyond that change are less sure."]}, "run_times": ["HSE06 relaxation and search for lower electronic states in our DFT code, 4 runs (216 atoms): 23 to 34 s each on one H100.", "HSE06 in our DFT code: both charges' relaxations, the points of both curves, and the searches for lower electronic states (216 atoms): 248 s on one H100.", "HSE06 relaxation of the perfect supercell, and band edges in the primitive cell, in our DFT code (216 atoms): 9 s on one H200.", "HSE06 electron–phonon couplings with the band edges in our DFT code (216 atoms): 75 s on one H100.", "DD-r²SCAN in our DFT code: both charges' relaxations, the points of both curves, and the searches for lower electronic states (216 atoms): 274 s on one H100.", "DD-r²SCAN relaxation of the perfect supercell, and band edges in the primitive cell, in our DFT code (216 atoms): 15 s on one H200.", "HISS in our DFT code: both charges' relaxations, the points of both curves, and the searches for lower electronic states (216 atoms): 265 s on one H100.", "HISS relaxation of the perfect supercell, and band edges in the primitive cell, in our DFT code (216 atoms): 27 s on one H200.", "r²SCAN in our DFT code: both charges' relaxations, the points of both curves, and the searches for lower electronic states (216 atoms): 1,933 s on 32 vCPUs (Intel Xeon Platinum 8488C).", "r²SCAN relaxation of the perfect supercell, and band edges in the primitive cell, in our DFT code (216 atoms): 27 s on 32 vCPUs (Intel Xeon)."]}